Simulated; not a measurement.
{"formula": "Ni2Ge", "space_group": "P6_3/mmc", "property": "surface energy and work function", "of": {"face": "(1 0 -1 0)", "termination": "NiGe, with 2 Ni at 1.15 Å beneath it as cut"}, "method": {"name": "r²SCAN on a slab", "program": "dft", "known_error": "In our r²SCAN tests, work functions were 0.2 eV too low on average and up to 0.7 (37 faces of 16 crystals), and five elements' mean surface energies within 21% of measurement; compounds' are untested."}, "notes": ["The slab has no spin, so any moment that Ni would take up at the face is left out.", "The surface stress is rough: in our test on one face of a metal, it went from 0.8 to 1.9 N/m with the mesh and the thickness.", "The cut breaks 39.9 Ni–Ge (2.30 to 2.62 Å) and 20.0 Ni–Ni (2.62 Å) bonds per nm², for the two new faces together.", "The slab is bare and stoichiometric. A learned potential (PET-OMat) chose its cut and starting positions, from which r²SCAN relaxed it, with its middle held. A reconstruction may have been missed, and no other thickness was tried.", "The remaining notes are on the crystal's structure and ground state.", "A real form can lie above another if it is made at high pressure or temperature. DFT can also misrank two forms, as r²SCAN puts rutile above anatase, and hcp Co above bcc."], "caution": "The crystal's structure or ground state is in some doubt; see the notes after the results.", "structure": {"cell": {"a": 3.979, "c": 5.034}, "sites": [["Ni", "2a", 0, 0, 0], ["Ni", "2c", "1/3", "2/3", 0.25], ["Ge", "2d", "1/3", "2/3", 0.75]], "relaxed_in": "r²SCAN", "starting_structure": "a calculated one from the Materials Project", "slab": {"atoms": 30, "thickness_A": 17.2, "surface_cell": {"a": 3.98, "b": 5.03, "gamma": 90.0}}}, "values": {"surface_energy_J_per_m2": 1.76, "work_function_eV": 4.84, "tensile_surface_stress_averaged_over_directions_N_per_m": 5.1, "outer_atoms_move_out_from_slab_middle_A": {"Ni": -0.06, "Ge": 0.02}}, "ground_state": {"method": "r²SCAN", "program": "dft", "energy_above_hull_meV_per_atom": 33, "magnetic_order": "none"}, "notes_on_the_results": {"notes": ["Another cut of this face gives 1.73 J/m².", "The remaining notes are on the crystal's structure and ground state.", "Another structure of this formula, one from the Materials Project in space group Pnma, lies 30 meV per atom below the crystal."]}, "run_times": {"this_property": ["The learned potential PET-OMat, first guess at the structure, which DFT may not use (6 atoms): 9 s on 4 vCPUs (AMD EPYC).", "The learned potential PET-OMat, screening and relaxations of candidate slabs, 3 runs (at most 112 atoms): from 41 s (1 face) to 5.2 min (13 faces) on 16 vCPUs (AMD EPYC), summing to 7.2 min.", "r²SCAN relaxation in a fixed cell, 2 runs (cell with vacuum): 40 s (18 atoms, 100 k-points, 6 steps) and 3.5 min (36 atoms, 48 k-points, 4 steps) on 4 vCPUs.", "r²SCAN relaxation in a fixed cell (36 atoms, 60 k-points, cell with vacuum, 5 steps): 5 s on one H100 GPU.", "r²SCAN relaxation in a fixed cell, 2 runs (cell with vacuum, 5 steps): 52 s (30 atoms, 80 k-points) and 86 s (60 atoms, 40 k-points) on 16 vCPUs (AMD EPYC).", "r²SCAN single point, 5 runs: from 18 s (12 atoms, 1,463 k-points) to 2.1 min (36 atoms, 88 k-points, cell with vacuum) on 16 vCPUs (AMD EPYC), summing to 5.8 min.", "r²SCAN single point, 5 runs: from 9 s (6 atoms, 2,548 k-points) to 43 s (18 atoms, 196 k-points, cell with vacuum) on 4 vCPUs (AMD EPYC), summing to 2.2 min.", "Together these used 4.5 vCPU-hours and 5 s of an H100.", "These runs were for 5 cuts of its faces together."]}}